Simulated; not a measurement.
{"formula": "BAsO4", "space_group": "I-4", "property": "point defect", "of": {"defect": "Mo on As's site"}, "method": {"name": "r²SCAN supercell at one k-point, searched from several starting structures in PBEsol, corrected for its size, and set against HSE06's band edges", "program": "VASP 6.6.1, with our DFT code for the band edges and the permittivity, and pydefect 0.10.1 for the correction"}, "notes": ["Charges from +1 to −3 were calculated, in a supercell of 78 atoms whose images lie 10.0 Å apart. There, at one mean-value k-point, away from Γ, VASP relaxed 22 defect structures with PBEsol, and then, with r²SCAN, the best at each charge that the defect held. A relaxation stops, often at its first step in the second functional, once it is predicted to gain under 4 meV more in the first or 8 meV in the second, and that gain is counted. One that runs out of steps may have up to 50 meV left. The size correction (after Kumagai and Oba) uses a static permittivity of 5.1 to 6.0 by axis.", "Where Mo has a partly filled d or f shell, its levels are less sure, since r²SCAN misplaces such a shell.", "The remaining notes are on the crystal's structure and ground state.", "The gap in r²SCAN is typically 20 to 30% too narrow, by our tests."], "caution": "Some of these results are doubtful; see the notes after them.", "values": {"host_band_gap_eV": 6.86, "stable_charges": [1, 0, -1, -2], "transition_levels": [{"charges": "+1/0", "above_valence_band_eV": 3.9, "below_conduction_band_eV": 2.96}, {"charges": "0/-1", "above_valence_band_eV": 4.65, "below_conduction_band_eV": 2.21}, {"charges": "-1/-2", "above_valence_band_eV": 5.66, "below_conduction_band_eV": 1.2}], "formation_energy_with_fermi_level_at_valence_band_top_eV": {"+1": -2.24, "0": 1.66, "-1": 6.31, "-2": 11.97, "-3": 18.87}, "formation_energy_with_fermi_level_in_mid_gap_eV": 1.19, "growth_for_these_energies": {"favours_the_defect": "most", "chemical_potentials_from_elements_at_0_K_eV": {"Mo": -4.02, "As": -1.02}, "in_equilibrium_with": ["solid B₂O₃ from the Materials Project", "solid As₂O₃ from the Materials Project", "solid Mo₉O₂₆ from the Materials Project"]}, "unpaired_electrons": {"+1": 0, "0": 1, "-1": 0, "-2": 1}, "capture_of_a_carrier": {"charge_before": 0, "captures": "hole", "zero_phonon_line_eV": 3.9, "relaxation_energy_eV": 1.11, "mean_phonon_energy_meV": 113, "huang_rhys_factor": 9.8, "classical_barrier_to_nonradiative_capture_eV": 1.75, "emission_peak_if_radiative_eV": 2.79, "emission_width_at_300_K_eV": 0.85}}, "structure": {"cell": {"a": 4.486, "c": 6.813}, "sites": [["B", "2a", 0, 0, 0], ["As", "2c", 0, 0.5, 0.25], ["O", "8g", 0.1579, 0.2246, 0.1175]], "relaxed_in": "r²SCAN", "starting_structure": "a measured one from the Crystallography Open Database"}, "ground_state": {"method": "r²SCAN", "program": "our DFT code", "energy_above_hull_meV_per_atom": 0, "magnetic_order": "none"}, "notes_on_the_results": {"notes": ["Aligned by the mean electrostatic potential, HSE06's valence-band top lies 0.86 eV below r²SCAN's, and its conduction-band bottom 0.50 eV above r²SCAN's, whose gap is 5.50 eV with the supercell's settings. Unless it is said below, a deep level stays put while those edges move, so its depth changes by that edge's shift.", "At a charge of +1, it has 4 O at 1.76 Å, where As had 4 O at 1.69 Å. At a charge of 0, with one unpaired electron and 86% of the atoms' spin on one Mo, it has 4 O at 1.83 Å, where As had 4 O at 1.69 Å. At a charge of −1, it has 5 O at 1.80 to 1.90 Å, where As had 4 O at 1.69 Å, and one O atom has moved 1.1 Å towards the defect's site. At a charge of −2, with one unpaired electron and 87% of the atoms' spin on one Mo, it has 5 O at 1.83 to 1.93 Å, where As had 4 O at 1.69 Å, and 2 O atoms have moved 0.9 to 1.1 Å off their sites.", "At a charge of −3 it or the atoms near it can rearrange, but the best such structure that was found misses being stable by 0.04 eV where it comes nearest: it has 5 O at 1.81 to 1.93 Å, where As had 4 O at 1.69 Å, and one O atom has moved 1.1 Å towards the defect's site.", "At a charge of 0 the defect can capture a hole from the valence-band top, which frees 3.90 eV. The atoms then move, by 1.5 amu^½ Å in mass-weighted distance, and give 1.11 eV to phonons, so the emission peaks at 2.79 eV. Of that relaxation, 0.35 eV is the correction for the cell's size, mostly for the ions' polarisation beyond it. The motion and its forces are only those within the cell. By the forces that set off that motion, the phonons' mean energy is 113 meV, and so the Huang–Rhys factor is 9.8. That makes the band 0.84 eV wide at half its height in the cold, and 0.85 eV at 300 K. The two states' parabolas cross 1.8 eV up, which is the classical barrier to capture without light. Any error in HSE06's gap passes into these energies. Stiff modes rule the phonons' mean energy, so the Huang–Rhys factor is a lower bound. This isn't the light of a transition within Mo's own d or f shells, which wasn't calculated. The hole is taken from its band's edge, though by this method it first traps itself in this crystal, by 0.91 eV, which would lower the zero-phonon line by as much. In our tests in GaN, this method's emission peaks were 0.15 to 0.9 eV too low.", "O₂ is taken as no richer than at 1000 K and 1 bar, and all else is at 0 K. With the Fermi level less than 2.24 eV above the valence-band top, or less than 0.88 eV below the conduction-band bottom, its energy is below zero, so it would form until it had pushed the Fermi level back.", "The size correction reaches 1.7 eV, so the energy at a charge of −3 is less sure. By this method, the last electron at a charge of −2 is bound hardly more deeply, if at all, than one that traps itself in the perfect crystal, which gains 1.21 eV with its self-interaction avoided. So it may belong or pass to the host, and that charge may not be stable. Each charge's spin was chosen at a k-point that splits degenerate levels, and in PBEsol unless another came close there, so a higher one may be the true one. Only the nearest neighbours are listed, so longer bonds may be left out. HSE06 often makes so wide a gap too narrow, by a few tenths of an eV or, in the widest, by over 2 eV, so levels may lie further from one edge or both than is given, and one just inside the true gap may be missed. The edges' error also passes into the formation energies of charged states, and of those with a shallow or localised carrier.", "The remaining notes are on the crystal's structure and ground state.", "An estimate puts this formula's other structure higher. It rests on a stored DFT result in our DFT code's r²SCAN+rVV10, shifted by a fit to the scale of our DFT code's r²SCAN. Only the shift depends on a structure that a learned potential relaxed."], "on_the_method": {"known_error": "Twenty donors' levels were 0.15 eV from measured ones on average, but the seven deeper than 0.1 eV were 0.4 off and the worst 1.4; formation energies were 0.5 eV off for Schottky and Frenkel pairs, nearly all in halides, and a like calculation of neutral oxygen vacancies was 0.8 eV off."}}, "run_times": {"this_property": ["Our DFT code, r²SCAN single point (6 atoms, 5×5×5 k-mesh): 4 s on 4 vCPUs (Intel Xeon 6975P-C).", "Our DFT code, HSE06 single point with band energies (6 atoms, 75 k-points, bands at 2 k-points): 12 s on 16 vCPUs (Intel Xeon).", "Our DFT code, r²SCAN single point with band energies (6 atoms, 7×7×7 k-mesh, bands at 4 k-points): 6 s on 4 vCPUs (Intel Xeon).", "Our DFT code, r²SCAN DFPT Γ-point phonons, permittivity and Born charges with their ground state (6 atoms, 5×5×5 k-mesh, further k-points of its own for the field's response): 17 s on 4 vCPUs (AMD EPYC).", "pydefect, finite-size charge corrections, 26 runs: 2 to 3 s each on 4 vCPUs, summing to 58 s.", "Its runs, timed or not, include those on the perfect crystal, and any on an element, but not those behind its hull of competing phases."]}}